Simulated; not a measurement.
{"series": "On fluorinated rutile SnO₂(110), with 9.3 F per nm², SiL₄ hands one L to one Sn atom, and leaves with one of the surface's halogen atoms", "what_changes": "the ligand L", "about": "These values are gathered from the members' own records, and the series may have further members that aren't given here. A pair of members is compared in the methods that have both. The methods disagree on it if two put it in opposite orders, each by more than any stated margin, and it's otherwise too close to tell if one is within that margin. Signs are counted likewise. A percentage is null where the mean size is within the margin. Agreement between methods doesn't show that they're right.", "quantities": [{"quantity": "the adsorption energy, in eV", "methods_and_checks": ["A model of a step in thermal atomic layer etching. Materials and reagents are varied systematically, so this pair needn't be a known or workable etch. A star marks what is bound to the surface. Each gas is the one written molecule, though some would condense or form dimers, as those of Al and Ga do strongly. Plane-wave PAW DFT on slabs in the DFT code, with no zero-point terms. A learned potential proposed the structures, r²SCAN+rVV10 converged them, and any other method is a single point on those. This sort missed our check against the temperatures at which chlorosilanes begin to exchange Cl for F on fluoride powders, which tests only an order. Over 14 cases, the path's highest point over the free reagent in r²SCAN+rVV10 put 16 of 22 like pairs (73%) in the measured order, where the mark was 75% and chance gives 50%. No other reagent or sort of surface was tested. Si(CH₃)₄, which doesn't react, lay above SiCl₄ on 5 of the 5 fluorides that have both values, where the mark was 5 of 6. No single step's measured barrier was found. RPBE has no dispersion term, so can put a state that dispersion binds, as it does a large adsorbed molecule, far too high. The methods' agreement is therefore also counted without it. A search with twice the effort and another seed led DFT to a highest saddle or a product over 0.1 eV lower in 8 of 28 repeated cases (by up to 1.19 eV), and to another sort of outcome in 3. On bare oxides alone, it found a lower one in 4 of 7. "], "members": [{"member": "CH₃", "note": "F* + Si(CH₃)₄ → CH₃* + SiF(CH₃)₃. Its own record lists a doubt.", "r²SCAN+rVV10": -0.51, "HSE06-D3(BJ)": -0.49, "rev-vdW-DF2": -0.5, "RPBE": 0.15}, {"member": "Cl", "note": "F* + SiCl₄ → Cl* + SiFCl₃. Its own record lists a doubt.", "r²SCAN+rVV10": -0.45, "HSE06-D3(BJ)": -0.53, "rev-vdW-DF2": -0.34, "RPBE": 0.29}], "agreement": {"margin": 0.03, "all methods but RPBE": {"on_each_member's_sign": {"agree": 2, "disagree": 0}, "on_each_pair's_order": {"agree": 0, "disagree": 1}}, "all methods": {"on_each_member's_sign": {"agree": 0, "disagree": 2}, "on_each_pair's_order": {"agree": 0, "disagree": 1}}, "HSE06-D3(BJ) against r²SCAN+rVV10": {"on_each_member's_sign": {"agree": 2, "disagree": 0}, "on_each_pair's_order": {"agree": 0, "disagree": 1}, "mean_difference": -0.03, "mean_absolute_difference_as_percent_of_the_mean_size": 10.4, "mean_absolute_difference_in_changes_between_members_as_percent_of_their_mean_size": 166.7}, "rev-vdW-DF2 against r²SCAN+rVV10": {"on_each_member's_sign": {"agree": 2, "disagree": 0}, "on_each_pair's_order": {"agree": 1, "disagree": 0}, "mean_difference": 0.06, "mean_absolute_difference_as_percent_of_the_mean_size": 12.5, "mean_absolute_difference_in_changes_between_members_as_percent_of_their_mean_size": 166.7}, "RPBE against r²SCAN+rVV10": {"on_each_member's_sign": {"agree": 0, "disagree": 2}, "on_each_pair's_order": {"agree": 1, "disagree": 0}, "mean_difference": 0.7, "mean_absolute_difference_as_percent_of_the_mean_size": 145.8, "mean_absolute_difference_in_changes_between_members_as_percent_of_their_mean_size": 133.3}}}, {"quantity": "the reaction energy, in eV", "methods_and_checks": ["A model of a step in thermal atomic layer etching. Materials and reagents are varied systematically, so this pair needn't be a known or workable etch. A star marks what is bound to the surface. Each gas is the one written molecule, though some would condense or form dimers, as those of Al and Ga do strongly. Plane-wave PAW DFT on slabs in the DFT code, with no zero-point terms. A learned potential proposed the structures, r²SCAN+rVV10 converged them, and any other method is a single point on those. This sort missed our check against the temperatures at which chlorosilanes begin to exchange Cl for F on fluoride powders, which tests only an order. Over 14 cases, the path's highest point over the free reagent in r²SCAN+rVV10 put 16 of 22 like pairs (73%) in the measured order, where the mark was 75% and chance gives 50%. No other reagent or sort of surface was tested. Si(CH₃)₄, which doesn't react, lay above SiCl₄ on 5 of the 5 fluorides that have both values, where the mark was 5 of 6. No single step's measured barrier was found. RPBE has no dispersion term, so can put a state that dispersion binds, as it does a large adsorbed molecule, far too high. The methods' agreement is therefore also counted without it. A search with twice the effort and another seed led DFT to a highest saddle or a product over 0.1 eV lower in 8 of 28 repeated cases (by up to 1.19 eV), and to another sort of outcome in 3. On bare oxides alone, it found a lower one in 4 of 7. "], "members": [{"member": "CH₃", "note": "F* + Si(CH₃)₄ → CH₃* + SiF(CH₃)₃. The surface after is in the lowest form that was found with the ligand on that atom, and not the path's own. Its own record lists a doubt.", "r²SCAN+rVV10": -1.14, "rev-vdW-DF2": -1.21, "RPBE": -0.97, "HSE06-D3(BJ)": -1.21, "ωB97M-V": -1.21}, {"member": "Cl", "note": "F* + SiCl₄ → Cl* + SiFCl₃. Its own record lists a doubt.", "r²SCAN+rVV10": -0.77, "HSE06-D3(BJ)": -0.81, "rev-vdW-DF2": -0.73, "RPBE": -0.54}], "agreement": {"margin": 0.03, "all methods but RPBE": {"on_each_member's_sign": {"agree": 2, "disagree": 0}, "on_each_pair's_order": {"agree": 1, "disagree": 0}}, "all methods": {"on_each_member's_sign": {"agree": 2, "disagree": 0}, "on_each_pair's_order": {"agree": 1, "disagree": 0}}, "rev-vdW-DF2 against r²SCAN+rVV10": {"on_each_member's_sign": {"agree": 2, "disagree": 0}, "on_each_pair's_order": {"agree": 1, "disagree": 0}, "mean_difference": -0.015, "mean_absolute_difference_as_percent_of_the_mean_size": 5.8, "mean_absolute_difference_in_changes_between_members_as_percent_of_their_mean_size": 29.7}, "HSE06-D3(BJ) against r²SCAN+rVV10": {"on_each_member's_sign": {"agree": 2, "disagree": 0}, "on_each_pair's_order": {"agree": 1, "disagree": 0}, "mean_difference": -0.055, "mean_absolute_difference_as_percent_of_the_mean_size": 5.8, "mean_absolute_difference_in_changes_between_members_as_percent_of_their_mean_size": 8.1}, "RPBE against r²SCAN+rVV10": {"on_each_member's_sign": {"agree": 2, "disagree": 0}, "on_each_pair's_order": {"agree": 1, "disagree": 0}, "mean_difference": 0.2, "mean_absolute_difference_as_percent_of_the_mean_size": 20.9, "mean_absolute_difference_in_changes_between_members_as_percent_of_their_mean_size": 16.2}}}]}